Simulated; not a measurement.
{"material": "amorphous SiO₂/largely crystalline HfO₂ with an oxide layer of 75% Ca and 25% Li", "family": "dipole layers between amorphous silica and largely crystalline hafnia", "design": {"dopant": "Ca", "codopant": "Li", "share": 25}, "added_cations_1e14_per_cm2": {"Ca": 5.44, "Li": 1.81}, "method": "Learned potentials made this structure. NEP89 quenched the two films, and PET-MAD relaxed them, and then, with every mass set to 25 u, melted the middle of the stack at 5000 K, held it at 3200 K for 4.5 ps, cooled it to 1400 K in 9 ps and then to 100 K, and relaxed it. r²SCAN at 500 eV (PAW, Γ point, dipole correction) then relaxed it for up to 12 steps, towards 0.12 eV/Å. Atoms tagged 0 stayed where the potentials put them, and those tagged 2 moved as one body. The undoped stacks' and crystalline oxides' values were calculated beforehand in the DFT code, with the same PAW files. A threshold shift is the vacuum step of a blank, which is the same stack with a layer of HfO₂, less this stack's.", "check_against_measurements": "This method missed its check: for six elements, differences between mean shifts were 0.32 V off, where 0.25 was allowed and predicting no change gives 0.44. That supports a large change's direction, and not its size. The other quantities are unchecked. No measured shift was compared for Ca. No measured shift was compared for Li.", "limits": "There is no silicon channel, gate metal or fixed charge, and the layer was put at the interface by hand. The potentials have no explicit long-range electrostatics. PET-MAD's energies favour large dipoles more than r²SCAN's do, so it probably exaggerates differences between layers. The slab's free faces can set its gap. The melt's height is fixed by an assumed volume for each oxide, which the added thickness mostly repeats.", "note": "This is one small glass. Its step scatters from glass to glass by 0.6 to 1.2 V, depending on the layer, so only the mean of many is a prediction. A state's shares are as the DFT code divides it among the atoms, and another division would give other shares.", "zero_of_the_shifts": "The blank only adds HfO₂ to HfO₂, which should shift nothing, yet its vacuum step lies 0.26 ± 0.05 V from that of the stack with no layer, for an unknown cause. So the zero of these shifts is unsure by about that much, and those from the blank were mostly more negative than the measured ones.", "threshold_shift_of_all_cells_V": {"mean": -0.834, "standard_error": 0.082, "cells": 124, "mean_from_the_stack_with_no_layer": -0.563}, "r2SCAN": {"vacuum_step_hafnia_less_silica_eV": -0.515, "slab_gap_eV": 4.393, "highest_filled_state_shares": {"O": 0.95, "Si": 0.0, "Hf": 0.05, "Ca": 0.0, "Li": 0.0}, "lowest_empty_state_shares": {"O": 0.4, "Si": 0.0, "Hf": 0.58, "Ca": 0.01, "Li": 0.0}, "threshold_shift_V": -0.837, "largest_force_left_eV_per_angstrom": 0.112, "dopants": {"Ca": {"effective_coordination_number": 4.73, "oxygen_bond_angstrom": 2.361, "share_of_its_oxygens_on_Si": 0.4, "share_of_its_oxygens_on_Hf": 0.92}, "Li": {"effective_coordination_number": 3.09, "oxygen_bond_angstrom": 1.941, "share_of_its_oxygens_on_Si": 1.0, "share_of_its_oxygens_on_Hf": 0.43}}, "Si_O_Si_bridges": 39, "oxygens_on_one_Si": 19, "O_O_bonds": 0}, "structure_from_the_learned_potentials": {"cell_angstrom": [10.5, 10.5, 28.0], "elements": "O O O O Si O O Si O Si O Si O O O O O Si Si O O Si Si Si O Si O O O Si O O O Si Si O O O Si O Si O O Si O Si O O Si O O O O O Si O O O O O O Si O Si Si O O O Si O O Si O O Hf O O O O O Hf O Hf Hf O O O Hf Hf O Hf Hf O O Hf Hf O O O O O O O O O Hf O O Hf Hf O O O O O O O Hf O O O Hf Hf Hf O Hf Hf O O O Hf O O O Hf O O O Hf O Hf O Hf O Ca Li Li O O Ca Ca O Ca O O Ca O Ca O", "tags": "111010101100111010101010011111110101000001110000000000011001110011110001112212122212112122222111111122121221212212112121112111222212211221112122111111111111111", "positions_angstrom": [[10.094, 5.506, 11.619], [7.7, 8.353, 9.509], [7.868, 10.082, 11.529], [5.884, 2.443, 5.435], [10.148, 0.635, 10.097], [0.564, 1.267, 5.35], [4.496, 0.071, 14.856], [8.22, 1.629, 8.235], [8.886, 6.107, 9.408], [3.794, 5.406, 10.397], [4.979, 0.571, 7.201], [3.121, 4.092, 7.618], [7.326, 6.686, 11.463], [2.903, 8.912, 9.306], [0.297, 9.254, 13.954], [8.508, 2.124, 5.196], [10.386, 0.301, 11.665], [9.2, 8.319, 5.812], [1.295, 8.563, 8.941], [8.0, 7.351, 5.206], [5.704, 0.557, 10.014], [5.835, 0.018, 8.454], [7.626, 8.44, 11.146], [1.862, 1.843, 8.712], [3.276, 1.653, 5.566], [4.197, 7.993, 8.91], [8.703, 1.425, 9.789], [3.209, 4.92, 8.99], [3.899, 3.294, 13.406], [8.887, 6.379, 11.064], [5.958, 8.808, 11.532], [0.234, 9.78, 9.325], [7.012, 6.582, 7.484], [5.118, 4.198, 12.721], [3.934, 6.487, 6.105], [0.956, 7.205, 9.74], [9.583, 1.3, 7.432], [5.411, 6.386, 5.411], [4.66, 1.943, 6.385], [0.157, 7.94, 5.163], [6.974, 6.236, 5.882], [1.94, 0.522, 13.263], [3.11, 1.768, 9.681], [6.279, 10.459, 11.45], [1.915, 0.639, 7.621], [9.534, 1.0, 5.829], [1.792, 3.168, 7.75], [2.84, 7.321, 5.246], [8.152, 7.243, 8.444], [7.395, 0.229, 8.047], [2.162, 9.77, 5.36], [4.149, 7.168, 7.547], [7.429, 4.682, 5.564], [3.195, 5.057, 6.33], [1.643, 8.293, 5.743], [2.064, 2.061, 15.725], [4.474, 6.89, 10.112], [9.048, 9.944, 5.561], [7.467, 2.858, 7.477], [4.901, 4.449, 11.106], [2.586, 5.595, 11.427], [5.617, 9.55, 15.377], [4.41, 3.12, 7.474], [1.981, 0.748, 5.975], [3.03, 2.358, 17.024], [0.577, 1.88, 9.672], [5.412, 8.984, 8.622], [2.519, 3.796, 17.582], [7.337, 3.072, 5.869], [9.196, 7.953, 7.415], [1.437, 8.235, 7.34], [0.888, 9.939, 12.608], [0.507, 8.568, 19.155], [7.748, 6.472, 14.852], [2.182, 0.645, 22.409], [0.429, 7.043, 22.833], [2.267, 6.36, 18.105], [2.185, 9.891, 20.825], [8.712, 2.682, 16.9], [5.682, 9.899, 20.821], [9.181, 0.646, 22.407], [5.682, 7.372, 21.022], [9.278, 2.145, 18.705], [5.682, 0.648, 22.405], [3.728, 8.85, 19.138], [8.023, 0.531, 18.179], [5.682, 2.122, 21.015], [5.62, 8.683, 18.598], [7.433, 8.485, 21.305], [7.432, 4.603, 22.778], [5.682, 5.898, 22.41], [0.433, 3.231, 21.307], [3.933, 4.602, 22.782], [7.555, 8.328, 19.18], [5.842, 6.161, 15.171], [5.207, 1.895, 14.308], [5.196, 8.02, 15.1], [1.538, 6.487, 13.812], [9.12, 9.215, 16.586], [5.473, 6.805, 18.029], [0.432, 4.601, 22.778], [9.182, 7.367, 21.012], [1.819, 9.493, 16.621], [7.435, 7.045, 22.832], [0.123, 0.535, 18.515], [7.433, 3.235, 21.304], [2.182, 7.364, 21.019], [5.166, 5.713, 13.336], [3.931, 8.483, 21.309], [9.271, 9.373, 18.539], [7.432, 9.853, 22.78], [0.43, 9.851, 22.776], [3.879, 5.623, 15.896], [2.182, 2.114, 21.017], [7.125, 9.875, 14.79], [4.888, 3.723, 18.58], [3.93, 7.044, 22.837], [3.976, 5.358, 17.843], [9.183, 2.117, 21.017], [9.4, 5.688, 17.941], [7.523, 3.217, 19.155], [8.272, 0.616, 16.096], [3.931, 3.234, 21.307], [2.002, 9.986, 18.618], [6.583, 4.725, 16.586], [0.758, 5.028, 18.034], [2.182, 5.894, 22.41], [5.681, 4.65, 20.823], [3.931, 1.794, 22.833], [3.933, 9.852, 22.782], [1.226, 0.321, 15.202], [7.431, 1.796, 22.83], [9.18, 9.895, 20.822], [0.668, 5.083, 16.07], [6.337, 2.997, 17.407], [9.183, 4.644, 20.821], [0.432, 1.792, 22.836], [2.988, 1.161, 18.098], [1.192, 6.867, 11.955], [0.308, 3.334, 19.155], [9.182, 5.897, 22.404], [4.488, 2.564, 16.275], [0.433, 8.48, 21.304], [2.184, 4.643, 20.826], [8.905, 4.812, 15.873], [0.348, 5.486, 9.387], [5.491, 6.993, 11.901], [9.921, 1.012, 15.152], [6.359, 3.348, 13.288], [3.383, 0.464, 11.296], [7.566, 5.725, 19.05], [5.44, 0.812, 12.496], [2.008, 7.26, 15.875], [6.71, 1.843, 15.65], [9.26, 7.94, 11.603], [2.249, 4.372, 14.626], [5.781, 9.74, 16.999], [8.78, 8.353, 14.438], [1.761, 8.846, 11.802]]}, "structure_after_r2SCAN": {"cell_angstrom": [10.5, 10.5, 28.0], "elements": "O O O O Si O O Si O Si O Si O O O O O Si Si O O Si Si Si O Si O O O Si O O O Si Si O O O Si O Si O O Si O Si O O Si O O O O O Si O O O O O O Si O Si Si O O O Si O O Si O O Hf O O O O O Hf O Hf Hf O O O Hf Hf O Hf Hf O O Hf Hf O O O O O O O O O Hf O O Hf Hf O O O O O O O Hf O O O Hf Hf Hf O Hf Hf O O O Hf O O O Hf O O O Hf O Hf O Hf O Ca Li Li O O Ca Ca O Ca O O Ca O Ca O", "tags": "111010101100111010101010011111110101000001110000000000011001110011110001112212122212112122222111111122121221212212112121112111222212211221112122111111111111111", "positions_angstrom": [[10.04, 5.587, 11.67], [7.682, 8.384, 9.49], [7.793, 10.115, 11.653], [5.884, 2.443, 5.435], [10.125, 0.664, 10.09], [0.564, 1.267, 5.35], [4.178, 0.521, 14.871], [8.22, 1.629, 8.235], [8.852, 6.122, 9.437], [3.692, 5.492, 10.378], [4.979, 0.571, 7.201], [3.121, 4.092, 7.618], [7.277, 6.771, 11.475], [2.866, 8.964, 9.281], [0.251, 9.427, 14.014], [8.508, 2.124, 5.196], [10.273, 0.332, 11.66], [9.2, 8.319, 5.812], [1.264, 8.613, 8.92], [8.0, 7.351, 5.206], [5.721, 0.598, 9.997], [5.835, 0.018, 8.454], [7.565, 8.502, 11.129], [1.862, 1.843, 8.712], [3.276, 1.653, 5.566], [4.153, 8.038, 8.885], [8.686, 1.45, 9.787], [3.186, 4.945, 8.969], [3.824, 3.604, 13.451], [8.838, 6.446, 11.088], [5.875, 8.888, 11.473], [0.203, 9.821, 9.303], [7.012, 6.582, 7.484], [5.052, 4.441, 12.713], [3.934, 6.487, 6.105], [0.904, 7.266, 9.716], [9.583, 1.3, 7.432], [5.411, 6.386, 5.411], [4.66, 1.943, 6.385], [0.157, 7.94, 5.163], [6.974, 6.236, 5.882], [1.817, 0.731, 13.195], [3.112, 1.771, 9.67], [6.208, 10.539, 11.479], [1.915, 0.639, 7.621], [9.534, 1.0, 5.829], [1.792, 3.168, 7.75], [2.84, 7.321, 5.246], [8.152, 7.243, 8.444], [7.395, 0.229, 8.047], [2.162, 9.77, 5.36], [4.149, 7.168, 7.547], [7.429, 4.682, 5.564], [3.195, 5.057, 6.33], [1.643, 8.293, 5.743], [1.777, 2.522, 15.696], [4.386, 6.965, 10.106], [9.048, 9.944, 5.561], [7.467, 2.858, 7.477], [4.833, 4.601, 11.101], [2.453, 5.664, 11.364], [5.351, 10.031, 15.365], [4.41, 3.12, 7.474], [1.981, 0.748, 5.975], [2.759, 2.881, 16.974], [0.579, 1.892, 9.677], [5.391, 8.997, 8.611], [2.24, 4.37, 17.404], [7.337, 3.072, 5.869], [9.196, 7.953, 7.415], [1.437, 8.235, 7.34], [0.818, 10.059, 12.627], [0.202, 9.204, 19.122], [7.551, 7.054, 14.767], [1.896, 1.336, 22.364], [0.143, 7.734, 22.788], [1.973, 6.967, 17.986], [1.899, 10.582, 20.779], [8.756, 3.206, 16.759], [5.396, 10.59, 20.776], [8.895, 1.337, 22.362], [5.396, 8.063, 20.977], [9.061, 2.778, 18.645], [5.396, 1.34, 22.36], [3.438, 9.451, 19.112], [7.755, 1.197, 18.13], [5.396, 2.813, 20.97], [5.325, 9.213, 18.601], [7.147, 9.176, 21.26], [7.146, 5.294, 22.733], [5.396, 6.589, 22.364], [0.147, 3.922, 21.262], [3.647, 5.293, 22.736], [7.275, 8.965, 19.144], [5.663, 6.648, 15.111], [5.112, 2.218, 14.3], [5.033, 8.51, 14.973], [1.578, 6.753, 13.723], [8.804, 9.817, 16.577], [5.201, 7.345, 18.041], [0.146, 5.292, 22.733], [8.896, 8.058, 20.967], [1.569, 10.026, 16.593], [7.149, 7.736, 22.786], [-0.146, 1.156, 18.473], [7.147, 3.926, 21.259], [1.896, 8.055, 20.973], [5.112, 5.961, 13.311], [3.645, 9.174, 21.263], [8.967, 10.025, 18.52], [7.146, 10.544, 22.734], [0.144, 10.542, 22.73], [3.701, 6.188, 15.857], [1.896, 2.805, 20.972], [6.812, 10.545, 14.787], [4.542, 4.311, 18.549], [3.644, 7.735, 22.792], [3.679, 5.968, 17.797], [8.897, 2.808, 20.972], [9.148, 6.278, 17.82], [7.273, 3.86, 19.054], [8.108, 1.254, 16.054], [3.645, 3.926, 21.261], [1.724, 10.559, 18.576], [6.373, 5.26, 16.541], [0.493, 5.62, 17.909], [1.896, 6.586, 22.365], [5.395, 5.341, 20.778], [3.645, 2.485, 22.788], [3.647, 10.544, 22.737], [1.056, 0.77, 15.109], [7.145, 2.487, 22.785], [8.894, 10.586, 20.776], [0.429, 5.694, 15.945], [5.996, 3.574, 17.432], [8.897, 5.335, 20.775], [0.146, 2.483, 22.791], [2.705, 1.749, 18.105], [1.108, 7.004, 11.905], [0.056, 3.998, 19.113], [8.896, 6.588, 22.359], [4.221, 3.046, 16.237], [0.147, 9.172, 21.259], [1.898, 5.334, 20.78], [8.699, 5.359, 15.76], [0.304, 5.512, 9.482], [5.424, 7.11, 11.797], [9.703, 1.312, 14.908], [6.298, 3.549, 13.179], [3.323, 0.512, 11.342], [7.353, 6.353, 18.976], [5.353, 0.928, 12.489], [1.673, 7.794, 15.686], [6.5, 2.444, 15.73], [9.226, 8.016, 11.553], [2.161, 4.78, 14.705], [5.468, 10.197, 16.978], [8.508, 9.022, 14.398], [1.704, 8.994, 11.806]]}, "run_times": ["melt and quench of 2 cells with the learned potential PET-MAD, 64 runs (159 atoms): 1,928 to 5,851 s each on 4 vCPUs (AMD EPYC, Intel Xeon).", "r²SCAN relaxation, 124 runs (159 atoms): 124 to 1,254 s each on 16 vCPUs (AMD EPYC, Intel Xeon).", "HSE06 single point, 4 runs (159 atoms): 362 to 1,818 s each on 16 vCPUs (AMD EPYC, Intel Xeon)."]}